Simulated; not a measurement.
{"formula": "Y2PtGe2", "space_group": "P4/mbm", "property": "relaxed structure and formation energy", "method": {"name": "r²SCAN", "program": "dft", "known_error": "On alloys and other crystals with few anions or none in our tests, it missed measured formation enthalpies by 0.05 eV per atom and volumes by 1.5% on average. Its competing phases and elements may have used any of our builds. Put on one zero, their energies agreed within 0.13 meV per atom in nine of ten, but about one magnetic run in fifty ended in another state."}, "notes": ["A learned potential took the relaxation's first steps, and DFT finished it. No distortion of lower symmetry was looked for, except any that an order of spins or orbitals brings, so the crystal may be unstable against one.", "The values with spin–orbit coupling rest on a further run, with no atom moved. All the others leave it out.", "The hull is built from a list of measured and predicted phases of these elements, in the same method. Most of those were relaxed by a learned potential and then loosely by DFT, which in a few left the potential's cell as it was.", "In our tests the cohesive energies of 22 transition metals missed by 0.4 eV per atom on average, and a compound carries its elements' errors in proportion.", "The states at the Fermi level are averaged over about 0.1 eV.", "The formation energy is relative to hcp Y (ferromagnetic in r²SCAN, unlike the real metal; the moments lower that metal by about 40 meV per Y atom), fcc Pt and diamond Ge."], "values": {"formation_energy_eV_per_atom": -1.046, "energy_above_hull_meV_per_atom": 88, "cohesive_energy_eV_per_atom": 5.38, "band_gap_eV": 0.0, "states_at_fermi_level_per_eV_per_atom": 0.42, "unenhanced_sommerfeld_coefficient_mJ_per_K2_per_mol_of_atoms": 0.98, "density_g_per_cm3": 8.53, "volume_Å3_per_atom": 20.18, "magnetic_order": "none", "formation_energy_with_spin_orbit_eV_per_atom": -1.038, "band_gap_with_spin_orbit_eV": 0.0, "states_at_fermi_level_with_spin_orbit_per_eV_per_atom": 0.42, "dimensions_of_bonding": 3, "is_polar": false, "nearest_neighbours_Å": {"Ge–Ge": 2.6, "Pt–Ge": 2.6, "Y–Ge": 2.88}, "neighbours": {"Y": "6 Ge (2 at 2.88 and 4 at 3.07 Å), 5 Y (1 at 3.29 and 4 at 3.51 Å) and 4 Pt at 3.34 Å", "Pt": "4 Ge at 2.60 Å and 8 Y at 3.34 Å", "Ge": "1 Ge at 2.60 Å, 2 Pt at 2.60 Å and 6 Y (2 at 2.88 and 4 at 3.07 Å)"}, "lowest_mixture_of_other_formulas": [{"formula": "Y3Pt2Ge3", "space_group": "Cmcm", "share_of_atoms": 0.8, "formation_energy_eV_per_atom": -1.174, "structure_is_from": "Alexandria"}, {"formula": "YGe", "space_group": "Cmcm", "share_of_atoms": 0.2, "formation_energy_eV_per_atom": -0.977, "structure_is_from": "the Materials Project"}], "energy_above_that_mixture_meV_per_atom": 88}, "structure": {"cell": {"a": 6.709, "c": 4.484}, "sites": [["Y", "4g", 0.1734, 0.6734, 0], ["Pt", "2b", 0, 0, 0.5], ["Ge", "4h", 0.3632, 0.8632, 0.5]], "relaxed_in": "r²SCAN", "before_relaxation": {"source": "a calculated one from the Alexandria database", "space_group": "P4/mbm", "cell": {"a": 6.774, "c": 4.51}, "sites": [["Y", "4g", 0.1727, 0.6727, 0], ["Pt", "2b", 0, 0, 0.5], ["Ge", "4h", 0.3624, 0.8624, 0.5]]}}, "notes_on_the_results": {"notes": ["Another structure of this formula, one from Alexandria in space group C2/m, lies 68 meV per atom below the crystal. That structure has a formation energy of −1.114 eV per atom and 20.9 Å³ per atom, and is listed with 10 atoms in its primitive cell. On its own mesh of k-points, that structure's gap is zero in r²SCAN.", "No lower state came from starting with parallel spins."]}, "run_times": {"relaxation_and_ground_state": ["The learned potential PET-MAD, first guess at the structure, which DFT may not use (10 atoms): 13 s on 4 vCPUs (AMD EPYC).", "r²SCAN single point, 5 runs (10 atoms): from 13 s (160 k-points, light settings) to 28 s (432 k-points) on 4 vCPUs (Intel Xeon), summing to 1.8 min.", "r²SCAN relaxation (10 atoms, 180 k-points, 5 steps): 32 s on 4 vCPUs (Intel Xeon).", "r²SCAN single point with band energies (10 atoms, 216 k-points, bands at 128 k-points): 10 s on 16 vCPUs (Intel Xeon).", "r²SCAN single point with density of states (10 atoms, 108 k-points, 864-point k-mesh for the density of states): 32 s on 4 vCPUs (Intel Xeon).", "r²SCAN+SOC single point with density of states (10 atoms, 108 k-points, 864-point k-mesh for the density of states): 33 s on 16 vCPUs (Intel Xeon).", "Together these used 24 vCPU-minutes."]}}